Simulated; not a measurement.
{"formula": "Y3Mg3Rh2Pt", "space_group": "P-62m", "property": "Bader charges", "method": {"name": "r²SCAN, with Bader's analysis of the density", "program": "our DFT code", "known_error": "In our tests on over 100 crystals, our DFT code's and VASP's mean charges of an element differed by 0.01 e in the median, and by about 0.3 e at most, in perchlorates, where our DFT code's match a calculation with all the electrons."}, "notes": ["A Bader charge is not an oxidation state: in a salt it's usually smaller, and in an alloy it also counts how the atoms share the space.", "Our own script averages the atoms' charges, and gives any maximum of the density on a bond between two like atoms of a non-metal or metalloid to those atoms.", "Electrons between the atoms, as in an electride, count as an atom's unless the density has a maximum there.", "The values leave out spin–orbit coupling."], "values": {"mean_charges_e": {"Y": 1.59, "Mg": 1.42, "Rh": -2.78, "Pt": -3.46}, "mean_basin_volumes_Å3": {"Y": 16.6, "Mg": 7.1, "Rh": 36.8, "Pt": 42.2}}, "structure": {"cell": {"a": 7.31, "c": 4.04}, "sites": [["Y", "3f", 0.4125, 0, 0], ["Mg", "3g", 0.7546, 0, 0.5], ["Rh", "2d", "1/3", "2/3", 0.5], ["Pt", "1a", 0, 0, 0]], "relaxed_in": "r²SCAN", "starting_structure": "a calculated one from the Open Quantum Materials Database"}, "ground_state": {"method": "r²SCAN", "program": "our DFT code", "energy_above_hull_meV_per_atom": 8, "magnetic_order": "none"}, "run_times": {"this_property": ["Our DFT code, r²SCAN single point with Bader charges (9 atoms, 588 k-points): 28 s on 4 vCPUs (AMD EPYC)."]}}